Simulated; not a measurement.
{"formula": "Sr8Al7", "space_group": "P2_13", "property": "surface energy and work function", "of": {"face": "(1 1 1)", "terminations": ["3 Sr, with 3 Al at 0.15 Å and 3 Sr at 0.49 Å beneath it as cut", "3 Al, with 3 Al at 0.23 Å and 3 Al at 1.15 Å beneath it as cut"]}, "method": {"name": "r²SCAN on a slab", "program": "dft", "known_error": "In our r²SCAN tests on four faces of Fe and Ni, work functions were 0.25 to 1.0 eV too low, and Fe's mean surface energy matched measurement; other magnets' are untested."}, "notes": ["The slab was started in the crystal's magnetic order, and no other was tried at the face.", "The surface stress is rough: in our test on one face of a metal, it went from 0.8 to 1.9 N/m with the mesh and the thickness.", "The cut breaks 13.8 Sr–Al (3.34 to 3.60 Å) and 8.5 Sr–Sr (4.08 to 4.27 Å) bonds per nm², for the two new faces together.", "The slab's two sides differ, so its energy and stress are their means, and any pair of numbers is in the order of the terminations.", "The slab is bare and stoichiometric. A learned potential (PET-OMat) chose its cut and starting positions, from which r²SCAN relaxed it, with its middle held. A reconstruction may have been missed, and no other thickness was tried."], "caution": "The crystal's structure or ground state is in some doubt; see the notes after the results.", "values": {"mean_surface_energy_J_per_m2": 0.65, "work_function_eV": [2.89, 3.57], "mean_tensile_surface_stress_averaged_over_directions_N_per_m": 0.0, "outer_atoms_move_out_from_slab_middle_A": [{"Sr": -0.06}, {"Al": -0.31}]}, "structure": {"cell": {"a": 12.759}, "sites": [["Sr", "4a", 0.065, 0.065, 0.065], ["Sr", "4a", 0.4366, 0.4366, 0.4366], ["Sr", "12b", 0.0467, 0.7719, 0.6877], ["Sr", "12b", 0.051, 0.7554, 0.1919], ["Al", "4a", 0.8193, 0.8193, 0.8193], ["Al", "12b", 0.0004, 0.3314, 0.0629], ["Al", "12b", 0.0052, 0.3263, 0.5583]], "relaxed_in": "r²SCAN", "starting_structure": "a calculated one from the Materials Project", "slab": {"atoms": 120, "thickness_A": 14.7, "surface_cell": {"a": 18.04, "b": 18.04, "gamma": 60.0}}}, "ground_state": {"method": "r²SCAN", "program": "dft", "energy_above_hull_meV_per_atom": 0, "magnetic_order": "ferromagnetic", "kind_of_order_is_decided_in_this_method": false}, "notes_on_the_results": {"notes": ["Another cut of this face gives 0.66 J/m², as the mean of its two sides.", "The remaining notes are on the crystal's structure and ground state.", "The magnetic order is undecided, since a rougher run with opposed spins, which are slight within the atomic spheres, ended near or below parallel spins and wasn't followed up. DFT often gives a metal weak moments that the real one lacks, so this one's may not be real."]}, "run_times": {"this_property": ["The learned potential PET-OMat, first guess at the structure, which DFT may not use (60 atoms): 13 s on 4 vCPUs (AMD EPYC).", "The learned potential PET-OMat, screening and relaxations of candidate slabs, 6 runs: from 9 s (at most 96 atoms) to 4.7 min (at most 200 atoms, 6 faces) on 16 vCPUs, summing to 10 min.", "r²SCAN relaxation in a fixed cell, 3 runs (spin-polarised, cell with vacuum): from 4.2 min (120 atoms, 4 k-points, 4 steps) to 9.2 min (60 atoms, 9 k-points, 5 steps) on 16 vCPUs, summing to 19 min.", "r²SCAN relaxation in a fixed cell, 2 runs (120 atoms, 6 k-points, spin-polarised, cell with vacuum): 3.9 min (5 steps) and 9.8 min (6 steps) on 32 vCPUs.", "r²SCAN single point, 7 runs (spin-polarised): from 2.9 min (60 atoms, 25 k-points, cell with vacuum) to 31 min (120 atoms, 15 k-points, cell with vacuum) on 16 vCPUs, summing to 67 min.", "r²SCAN single point (120 atoms, 15 k-points, spin-polarised, cell with vacuum): 8.7 min on 32 vCPUs (Intel Xeon).", "Together these used 38 vCPU-hours.", "These runs were for 5 cuts of its faces together."]}}